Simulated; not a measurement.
{"formula": "MgSiP2", "space_group": "Pna2_1", "property": "point defect", "of": {"defect": "P on Si's site"}, "method": {"name": "HSE06 supercell at one k-point, with the atoms held where r²SCAN left them after a search in PBEsol, and corrected for its size", "program": "VASP 6.6.1, with our DFT code for the band gap and the permittivities, and pydefect 0.10.1 for the correction"}, "notes": ["Charges from +1 to −1 were calculated, in a supercell of 64 atoms whose images lie 12.2 Å apart. There, at one mean-value k-point, away from Γ, VASP relaxed twelve defect structures with PBEsol, and then, with r²SCAN, the best at each charge that the defect held. A relaxation stops, often at its first step in the second functional, once it is predicted to gain under 4 meV more in the first or 8 meV in the second, and that gain is counted. One that runs out of steps may have up to 50 meV left. The size correction (after Kumagai and Oba) uses a static permittivity of 9.7 to 10.4 by axis.", "Only the nearest neighbours are listed, so longer bonds may be left out.", "The remaining notes are on the crystal's structure and ground state.", "The gap in r²SCAN is typically 20 to 30% too narrow, by our tests."], "caution": "Some of these results are doubtful; see the notes after them.", "structure": {"cell": {"a": 6.574, "b": 8.04, "c": 6.349}, "sites": [["Mg", "4a", 0.0881, 0.1205, 0], ["Si", "4a", 0.0694, 0.626, 0.0038], ["P", "4a", 0.0524, 0.6072, 0.3593], ["P", "4a", 0.1029, 0.1458, 0.3997]], "relaxed_in": "r²SCAN", "starting_structure": "a calculated one from the Alexandria database"}, "values": {"host_band_gap_eV": 2.54, "stable_charges": [1, -1], "transition_levels": [{"charges": "+1/-1", "above_valence_band_eV": 1.76, "below_conduction_band_eV": 0.79}]}, "ground_state": {"method": "r²SCAN", "program": "our DFT code", "energy_above_hull_meV_per_atom": 0, "magnetic_order": "none"}, "notes_on_the_results": {"notes": ["VASP then ran HSE06 on three of the defect's structures and on the perfect cell, with the atoms held. Those are the states that were stable in r²SCAN or might become so, and the hybrid hasn't tested any other charge. The valence-band top is the perfect cell's highest level, moved by r²SCAN's step from its k-point to the true top, and the gap of 2.5 eV is HSE06's by our DFT code.", "As the Fermi level rises through the gap, the defect's charge goes from +1 to −1. (+1/−1) lies 1.76 eV above the valence-band top and 0.79 eV below the conduction-band bottom. It takes more than one electron at once (negative U), and there the charge 0 lies 0.12 eV higher.", "Counting from the valence-band top, the study from r²SCAN's energies, in the same gap, has (+1/−1) at 1.79 eV.", "At a charge of +1, it has 4 P at 2.18 to 2.22 Å, where Si had 4 P at 2.24 to 2.27 Å. At a charge of −1, it has 3 P at 2.19 Å and 1 Mg at 2.56 Å, where Si had 4 P at 2.24 to 2.27 Å (of which 1 P is now 3.47 Å away), and lies 1.2 Å off the site, and one P atom has moved 0.8 Å off its site.", "HSE06 often makes so wide a gap too narrow, by a few tenths of an eV or, in the widest, by over 2 eV, so levels may lie further from one edge or both than is given, and one just inside the true gap may be missed.", "Another form of this crystal is 2 meV per atom lower, so this one may be unstable to a distortion that this supercell can't hold."], "on_the_method": {"known_error": "This sort of defect wasn't checked systematically, but donors' levels deeper than 0.1 eV were 0.3 eV from measured ones on average, and anion vacancies' 0.5 eV."}}, "run_times": {"this_property": ["Our DFT code, r²SCAN single point (16 atoms, 36 k-points): 12 s on 4 vCPUs (AMD EPYC).", "Our DFT code, HSE06 single point with band energies (16 atoms, 36 k-points, bands at 6 k-points): 2.0 min on 16 vCPUs (AMD EPYC).", "Our DFT code, r²SCAN single point with band energies (16 atoms, 64 k-points, bands at 4 k-points): 15 s on 4 vCPUs (AMD EPYC).", "Our DFT code, r²SCAN DFPT Γ-point phonons, permittivity and Born charges with their ground state (16 atoms, 48 k-points, 180-point k-mesh for the density and further k-points of its own for the field's response): 90 s on 16 vCPUs (AMD EPYC).", "pydefect, finite-size charge corrections, 13 runs: 2 s each on 4 vCPUs, summing to 26 s.", "Its runs, timed or not, include those on the perfect crystal, and the semilocal search for the defect's structures."]}}